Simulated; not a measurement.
{"material": "Li on CdZnTe₂(001)", "family": "semiconductors under one contact", "design": {"semiconductor": "CdZnTe2", "face": "(001)", "contact": "Li"}, "name": "Li on CdZnTe₂(001)", "semiconductor": "CdZnTe2", "semiconductor_face": "(001)", "contact": "Li", "contact_structure": "bcc", "contact_space_group": "Im-3m", "spin": "none, so any magnetic order is left out", "terminating_element": null, "segregated_element": null, "method": "Periodic cells of alternating semiconductor and contact, each with two interfaces and its own orientation of the contact, which takes the strain. The learned potential PET-MAD chose each cell's endings and arrangement. Our DFT code then relaxed all but the semiconductor's middle in r²SCAN (with that build's own PAW datasets, at 480 eV). That build's own runs of the bulk crystals set its energies and levels against tables of the crystals' lattices, energies of formation and HSE06 band edges. Those tables and the comparison with measurements were made beforehand, with older builds of our DFT code. A barrier joins r²SCAN's Fermi level to the bulk's HSE06 band edges through the electrostatic potential in that middle, with spin–orbit coupling in the valence edge. It and the interface energy are means of the cell's two interfaces. The interface energy is against the bulk semiconductor and the strained contact, whose strain energy is the learned potential's, at the chemical potentials given, which are in the middle of any range that is left free, and against the pure element for any added atoms. That with no reservoir has each cell at the potentials that favour it least, of those that the two crystals allow with the difference between the two mixed elements held as given. A relaxation has settled once its forces are under 0.12 eV/Å and the next step promises under 0.03 eV, or once they are under 0.35 eV/Å and two steps have gained under 0.03 eV.", "check_against_measurements": {"summary": "The calculated electron barriers were compared with 84 published values, for cleanly laid metals and a few silicides on 16 semiconductors, and their difference between two semiconductors under one contact was 0.42 eV off (root mean square), or 0.38 eV without two partly finished cases. Diamond, SiC, GaN and ZnO were then set aside, as their barriers had been 0.6 to 1.2 eV off in separate checks of changing the contact, and on the other eleven it was 0.30 eV off, against 0.58 eV for predicting none, with barriers that were 0.16 eV too low on average, and nearly 0.4 eV on ZnS, ZnTe and CdTe. The difference between two contacts on one III–V crystal was worse than predicting none, and so was that between two nitrides or other such compounds on Si or Ge. On Ge, counting a later comparison, six of the seven contacts that were calculated under 0.35 eV measure 0.49 to 0.60. The ordered alloys, InAs, GaSb, AlSb, AlP, BP, BAs, BeTe, CdSe, the polar faces of CdS, compound contacts on any of these but Si and Ge, hole barriers, interface energies and the effect of changing the face are unchecked.", "properties": {"electron barrier": {"bar": "missed, with an error in a change of 0.42 eV, against a bar of 0.40 and 1.50 for predicting no change, once two partly finished cases are counted", "least_change_taken_as_resolved": "0.45 eV"}}, "failed": {"a barrier's change between two contacts on one III–V crystal": "an error in a change of 0.22 eV, against a bar of 0.40 and 0.17 for predicting no change", "a barrier's change between two nitrides or other such compounds on Si or Ge": "an error in a change of 0.36 eV, against a bar of 0.40 and 0.26 for predicting no change"}}, "notes": ["every interface is clean and at 0 K; the search lets the outer 3 to 4 Å of each crystal mix, which for a reactive metal can take up most or all of the contact, as that may be only 11 Å thick", "the search is short and can miss the lowest arrangement, and the barriers have no image lowering or band bending", "the k-mesh is shifted to leave out the zone's centre, so states at a band's very edge aren't sampled; a negative barrier means that the Fermi level lies in the band, and its size is rough", "VASP supplied the band edges' small steps from the k-mesh to the true extrema, and the spin–orbit shift", "the two mixed elements' chemical potentials differ as the energies of formation of CdTe and ZnTe do, or as nearly as the contact allows", "CdZnTe₂ is an ordered crystal, which stands for the alloy with equal parts", "a parent compound's calculated gap is 0.2 to 0.4 eV too narrow, so this crystal's is probably narrower than the real alloy's"], "caution": "Some of these results are doubtful; see the notes after them.", "electron_barrier_eV": -0.37, "hole_barrier_eV": 1.84, "hse06_band_gap_eV": 1.48, "interface_energy_J_per_m2": -3.12, "interface_energy_with_no_reservoir_J_per_m2": -2.71, "values_are": "means over the cells", "cells_without_a_result": 0, "barrier_standard_error_eV": 0.28, "barrier_standard_error_is": "from the difference between a cell's two interfaces", "chemical_potentials_against_the_elements_eV": {"Cd": -0.56, "Zn": -0.56, "Te": -0.56, "Li": 0.0}, "cells": [{"contact_face": "(211)", "contact_strains_percent": [4.9, -3.6], "area_angstrom2": 59.9, "formula": "Cd12Li37Te30Zn12", "electron_barrier_eV": -0.28, "hole_barrier_eV": 1.75, "interface_energy_J_per_m2": -3.31, "rough_electron_barriers_at_the_semiconductors_upper_and_lower_faces_from_the_field_in_its_middle_eV": [-0.82, 0.26], "depth_of_the_deepest_atom_whose_bonding_differs_from_the_bulks_angstrom": 6.4, "k_mesh": [4, 4, 1], "largest_force_eV_per_angstrom": 0.038, "relaxation_settled": true, "thickest_mixed_layer_angstrom": 7.2, "contact_atoms": 37, "contact_atoms_over_3.6_angstrom_from_the_semiconductors": 0, "structure_from_the_learned_potential": {"lattice_angstrom": [[4.468, 4.468, 0.0], [-8.936, 4.468, 0.0], [-0.405, 6.617, 38.714]], "species": ["Te", "Li", "Li", "Li", "Cd", "Te", "Li", "Li", "Li", "Li", "Cd", "Te", "Li", "Te", "Cd", "Li", "Li", "Li", "Li", "Li", "Te", "Te", "Te", "Zn", "Zn", "Zn", "Te", "Te", "Te", "Cd", "Cd", "Cd", "Te", "Te", "Te", "Zn", "Zn", "Zn", "Te", "Te", "Te", "Cd", "Cd", "Cd", "Te", "Te", "Te", "Zn", "Zn", "Zn", "Te", "Te", "Te", "Cd", "Cd", "Cd", "Te", "Te", "Te", "Zn", "Li", "Li", "Li", "Li", "Li", "Te", "Te", "Te", "Li", "Li", "Li", "Li", "Li", "Li", "Te", "Te", "Li", "Zn", "Zn", "Li", "Li", "Li", "Li", "Li", "Li", "Li", "Li", "Li", "Li", "Li", "Li"], "cartesian_positions_angstrom": [[0.153, 6.376, -16.996], [3.474, 4.409, -16.939], [-7.161, 5.096, -16.434], [-1.962, 4.584, -16.279], [-4.437, 6.511, -16.216], [-0.31, 2.346, -15.72], [-4.86, 3.91, -14.983], [0.971, 4.698, -15.026], [-4.493, 8.818, -14.211], [2.352, 2.236, -14.158], [-2.837, 5.88, -13.934], [-6.594, 4.314, -12.827], [-1.916, 2.724, -13.422], [2.19, 4.521, -12.554], [-0.751, 4.9, -11.992], [-4.346, 8.938, -11.193], [-6.641, 6.544, -11.001], [-2.204, 7.001, -10.764], [-2.247, 3.838, -9.577], [2.177, 5.115, -9.664], [0.012, 2.238, -9.407], [-4.478, 6.72, -9.403], [-4.467, 2.232, -9.335], [-4.52, 4.526, -7.814], [0.044, -0.022, -7.841], [0.013, 4.494, -7.761], [-6.702, 4.468, -6.376], [2.234, 4.468, -6.376], [-2.234, 4.468, -6.376], [-2.234, 6.702, -4.653], [-6.702, 6.702, -4.653], [-2.234, 2.234, -4.653], [-4.468, 2.234, -2.929], [-4.468, 6.702, -2.929], [-0.0, 2.234, -2.929], [-4.468, 4.468, -1.464], [0.0, 0.0, -1.464], [-0.0, 4.468, -1.464], [-6.702, 4.468, -0.0], [2.234, 4.468, -0.0], [-2.234, 4.468, -0.0], [-2.234, 6.702, 1.724], [-6.702, 6.702, 1.724], [-2.234, 2.234, 1.724], [-4.468, 2.234, 3.447], [-4.468, 6.702, 3.447], [-0.0, 2.234, 3.447], [-4.468, 4.468, 4.912], [0.0, 0.0, 4.912], [-0.0, 4.468, 4.912], [-6.702, 4.468, 6.376], [2.234, 4.468, 6.376], [-2.234, 4.468, 6.376], [-2.152, 6.703, 8.022], [-6.696, 6.702, 8.025], [-2.287, 2.231, 8.049], [-4.439, 6.66, 9.863], [-0.017, 6.73, 9.897], [0.02, 2.199, 9.926], [-4.402, 8.855, 11.309], [-4.503, 4.457, 11.536], [-6.58, 6.673, 11.538], [0.02, 4.507, 11.438], [-2.208, 6.698, 11.589], [-2.31, 2.291, 11.489], [-6.821, 4.446, 13.229], [2.357, 4.478, 13.091], [-2.248, 4.476, 13.166], [0.072, 1.796, 13.463], [-2.396, 6.465, 15.191], [0.022, 4.642, 14.695], [-2.301, 2.319, 14.831], [-6.288, 6.883, 15.088], [-4.437, 4.566, 14.994], [0.087, 2.365, 16.154], [0.036, 6.717, 16.491], [-8.468, 4.237, 15.772], [-4.414, 6.591, 17.172], [-3.296, 4.55, 17.94], [-5.98, 4.547, 17.538], [-0.479, 4.395, 17.823], [-2.145, 6.691, 18.323], [-1.999, 1.876, 17.838], [-4.487, 8.655, 18.825], [0.358, 6.963, 19.507], [-6.972, 7.07, 18.193], [-1.79, 4.327, 20.186], [4.078, 6.539, 20.666], [-4.423, 6.038, 20.138], [1.671, 4.601, 20.657], [-2.246, 8.813, 20.561]]}, "structure_relaxed_in_r2scan": {"lattice_angstrom": [[4.468, 4.468, 0.0], [-8.936, 4.468, 0.0], [-0.107, 6.916, 38.526]], "species": ["Te", "Li", "Li", "Li", "Cd", "Te", "Li", "Li", "Li", "Li", "Cd", "Te", "Li", "Te", "Cd", "Li", "Li", "Li", "Li", "Li", "Te", "Te", "Te", "Zn", "Zn", "Zn", "Te", "Te", "Te", "Cd", "Cd", "Cd", "Te", "Te", "Te", "Zn", "Zn", "Zn", "Te", "Te", "Te", "Cd", "Cd", "Cd", "Te", "Te", "Te", "Zn", "Zn", "Zn", "Te", "Te", "Te", "Cd", "Cd", "Cd", "Te", "Te", "Te", "Zn", "Li", "Li", "Li", "Li", "Li", "Te", "Te", "Te", "Li", "Li", "Li", "Li", "Li", "Li", "Te", "Te", "Li", "Zn", "Zn", "Li", "Li", "Li", "Li", "Li", "Li", "Li", "Li", "Li", "Li", "Li", "Li"], "cartesian_positions_angstrom": [[0.49, 6.314, -16.706], [2.62, 4.353, -16.426], [-7.144, 4.419, -16.291], [-2.091, 4.024, -16.63], [-4.535, 6.625, -16.739], [0.087, 2.227, -16.141], [-4.644, 4.087, -14.936], [-0.031, 4.54, -14.459], [-4.313, 8.579, -14.224], [2.464, 2.12, -14.448], [-2.6, 6.116, -14.884], [-6.458, 4.389, -12.822], [-2.108, 2.21, -14.445], [2.262, 4.446, -12.905], [-2.537, 4.485, -12.383], [-4.364, 8.943, -11.25], [-6.65, 6.693, -11.052], [-2.088, 7.014, -10.835], [-2.222, 4.302, -9.496], [2.168, 6.35, -10.932], [-0.003, 2.222, -9.409], [-4.413, 6.702, -9.406], [-4.42, 2.212, -9.312], [-4.544, 4.457, -7.856], [0.001, -0.004, -7.915], [0.08, 4.473, -7.837], [-6.702, 4.468, -6.376], [2.234, 4.468, -6.376], [-2.234, 4.468, -6.376], [-2.234, 6.702, -4.653], [-6.702, 6.702, -4.653], [-2.234, 2.234, -4.653], [-4.468, 2.234, -2.929], [-4.468, 6.702, -2.929], [0.0, 2.234, -2.929], [-4.468, 4.468, -1.464], [0.0, 0.0, -1.464], [0.0, 4.468, -1.464], [-6.702, 4.468, 0.0], [2.234, 4.468, 0.0], [-2.234, 4.468, 0.0], [-2.234, 6.702, 1.724], [-6.702, 6.702, 1.724], [-2.234, 2.234, 1.724], [-4.468, 2.234, 3.447], [-4.468, 6.702, 3.447], [0.0, 2.234, 3.447], [-4.468, 4.468, 4.912], [0.0, 0.0, 4.912], [0.0, 4.468, 4.912], [-6.702, 4.468, 6.376], [2.234, 4.468, 6.376], [-2.234, 4.468, 6.376], [-2.18, 6.704, 8.065], [-6.693, 6.706, 8.079], [-2.258, 2.237, 8.098], [-4.431, 6.695, 9.894], [-0.02, 6.706, 9.907], [0.016, 2.158, 9.933], [-4.344, 8.857, 11.465], [-4.463, 4.458, 11.555], [-6.599, 6.639, 11.598], [0.019, 4.462, 11.482], [-2.204, 6.708, 11.707], [-2.296, 2.209, 11.573], [-6.671, 4.466, 13.33], [2.336, 4.415, 13.196], [-2.228, 4.42, 13.198], [0.102, 1.713, 13.621], [-2.431, 6.629, 15.228], [-0.043, 4.56, 14.829], [-2.327, 2.278, 14.972], [-6.354, 6.649, 15.163], [-4.237, 4.526, 15.219], [0.068, 2.321, 16.301], [-0.007, 6.579, 16.595], [-9.009, 4.193, 15.978], [-4.418, 6.454, 17.172], [-3.486, 4.328, 18.095], [-6.111, 4.377, 17.262], [-0.482, 4.202, 18.239], [-2.111, 6.441, 18.251], [-2.071, 1.759, 17.984], [-4.249, 8.766, 18.796], [0.268, 6.608, 19.743], [-6.774, 7.151, 18.204], [-2.363, 4.329, 20.392], [4.226, 6.683, 20.533], [-4.273, 6.356, 20.052], [2.315, 4.478, 20.572], [-1.652, 8.785, 20.12]]}}, {"contact_face": "(110)", "contact_strains_percent": [1.6, -4.2], "area_angstrom2": 99.8, "formula": "Cd19Li71Te47Zn20", "electron_barrier_eV": -0.46, "hole_barrier_eV": 1.93, "interface_energy_J_per_m2": -2.92, "rough_electron_barriers_at_the_semiconductors_upper_and_lower_faces_from_the_field_in_its_middle_eV": [-0.33, -0.58], "depth_of_the_deepest_atom_whose_bonding_differs_from_the_bulks_angstrom": 6.4, "k_mesh": [4, 4, 1], "largest_force_eV_per_angstrom": 0.05, "relaxation_settled": true, "thickest_mixed_layer_angstrom": 7.7, "contact_atoms": 71, "contact_atoms_over_3.6_angstrom_from_the_semiconductors": 2, "structure_from_the_learned_potential": {"lattice_angstrom": [[4.468, 8.936, 0.0], [-8.936, 4.468, 0.0], [0.581, 4.239, 39.751]], "species": ["Cd", "Cd", "Te", "Li", "Li", "Li", "Li", "Li", "Li", "Li", "Li", "Te", "Li", "Li", "Te", "Li", "Li", "Te", "Te", "Li", "Li", "Te", "Li", "Li", "Li", "Cd", "Li", "Li", "Li", "Te", "Te", "Te", "Te", "Li", "Li", "Li", "Cd", "Zn", "Zn", "Zn", "Zn", "Zn", "Te", "Te", "Te", "Te", "Te", "Cd", "Cd", "Cd", "Cd", "Cd", "Te", "Te", "Te", "Te", "Te", "Zn", "Zn", "Zn", "Zn", "Zn", "Te", "Te", "Te", "Te", "Te", "Cd", "Cd", "Cd", "Cd", "Cd", "Te", "Te", "Te", "Te", "Te", "Zn", "Zn", "Zn", "Zn", "Zn", "Te", "Te", "Te", "Te", "Te", "Cd", "Cd", "Cd", "Cd", "Cd", "Li", "Te", "Te", "Te", "Te", "Te", "Li", "Li", "Li", "Li", "Li", "Zn", "Li", "Li", "Li", "Li", "Li", "Te", "Te", "Te", "Zn", "Li", "Te", "Li", "Li", "Li", "Li", "Zn", "Zn", "Li", "Li", "Li", "Li", "Li", "Li", "Te", "Te", "Li", "Li", "Te", "Zn", "Li", "Li", "Li", "Li", "Li", "Li", "Li", "Li", "Li", "Li", "Li", "Li", "Li", "Li", "Li", "Li", "Li", "Li", "Li", "Li", "Li", "Li", "Li", "Li"], "cartesian_positions_angstrom": [[-2.689, 6.777, -16.97], [0.025, 7.593, -16.455], [-3.13, 12.413, -16.124], [-4.788, 4.492, -16.297], [-1.859, 4.256, -15.717], [2.886, 7.888, -15.891], [-5.198, 7.565, -15.815], [0.524, 1.757, -15.568], [-2.036, 9.546, -15.587], [1.203, 10.28, -15.21], [1.227, 4.958, -15.532], [-3.825, 3.731, -13.895], [-2.655, 6.536, -13.937], [-6.33, 4.82, -13.795], [-6.729, 7.585, -13.517], [-3.989, 11.467, -13.606], [-0.063, 7.737, -13.549], [2.573, 8.718, -13.243], [-2.266, 9.372, -12.833], [-0.474, 2.818, -12.44], [0.47, 10.418, -12.185], [-0.831, 5.55, -11.919], [-4.669, 8.609, -11.672], [1.897, 5.925, -12.216], [-3.591, 4.782, -11.394], [-2.014, 12.197, -11.501], [-4.588, 13.065, -11.152], [-6.625, 6.048, -11.081], [-1.913, 7.745, -10.554], [-5.442, 10.752, -9.902], [0.005, 1.965, -9.66], [-4.285, 2.533, -9.569], [-4.436, 6.79, -9.482], [2.08, 9.346, -9.251], [-1.734, 4.048, -9.388], [-6.942, 8.418, -9.164], [0.513, 6.673, -9.5], [-4.484, 4.606, -7.876], [-4.457, 9.056, -7.876], [0.016, 0.472, -7.523], [-0.005, 4.971, -7.7], [-0.295, 8.819, -8.289], [-6.702, 4.468, -6.376], [2.234, 4.468, -6.376], [2.234, 8.936, -6.376], [-2.234, 4.468, -6.376], [-2.234, 8.936, -6.376], [-2.234, 11.169, -4.653], [-6.702, 6.702, -4.653], [2.234, 6.702, -4.653], [-2.234, 2.234, -4.653], [-2.234, 6.702, -4.653], [0.0, 11.169, -2.929], [-4.468, 6.702, -2.929], [-4.468, 11.169, -2.929], [-0.0, 2.234, -2.929], [-0.0, 6.702, -2.929], [-4.468, 4.468, -1.464], [-4.468, 8.936, -1.464], [0.0, 0.0, -1.464], [-0.0, 4.468, -1.464], [-0.0, 8.936, -1.464], [-6.702, 4.468, -0.0], [2.234, 4.468, -0.0], [2.234, 8.936, -0.0], [-2.234, 4.468, -0.0], [-2.234, 8.936, -0.0], [-2.234, 11.169, 1.724], [-6.702, 6.702, 1.724], [2.234, 6.702, 1.724], [-2.234, 2.234, 1.724], [-2.234, 6.702, 1.724], [0.0, 11.169, 3.447], [-4.468, 6.702, 3.447], [-4.468, 11.169, 3.447], [-0.0, 2.234, 3.447], [-0.0, 6.702, 3.447], [-4.468, 4.468, 4.912], [-4.468, 8.936, 4.912], [0.0, 0.0, 4.912], [-0.0, 4.468, 4.912], [-0.0, 8.936, 4.912], [-6.702, 4.468, 6.376], [2.234, 4.468, 6.376], [2.234, 8.936, 6.376], [-2.234, 4.468, 6.376], [-2.234, 8.936, 6.376], [-2.173, 11.205, 8.088], [-6.719, 6.672, 8.055], [2.19, 6.702, 8.061], [-2.176, 2.149, 8.086], [-2.274, 6.748, 8.009], [-2.827, 4.459, 9.642], [-0.045, 6.745, 9.84], [0.066, 2.425, 9.918], [-4.438, 2.298, 9.9], [-4.49, 11.141, 9.915], [-4.494, 6.598, 9.951], [-3.014, 8.828, 10.456], [-6.196, 8.766, 10.436], [-0.021, 9.04, 11.414], [-0.188, 0.15, 11.535], [-5.644, 4.317, 11.434], [-0.774, 4.669, 11.554], [2.157, 6.968, 11.52], [-2.644, 2.788, 12.284], [-3.976, 10.859, 12.654], [1.208, 2.37, 12.446], [-2.982, 5.978, 12.49], [-2.173, 8.539, 13.048], [2.276, 4.768, 13.22], [2.012, 9.099, 13.28], [-7.523, 4.29, 13.764], [0.35, 6.962, 13.857], [-4.556, 4.319, 14.069], [-1.647, 10.888, 14.368], [-0.345, 4.139, 14.189], [-4.288, 9.09, 14.614], [-6.46, 6.558, 15.111], [-0.223, 1.478, 14.645], [-4.175, 11.91, 15.535], [-3.027, 2.278, 15.138], [-1.783, 7.978, 15.624], [2.542, 5.54, 16.022], [-5.948, 3.805, 16.555], [2.34, 8.788, 16.077], [-3.017, 5.272, 16.153], [-0.261, 5.825, 16.536], [-4.395, 7.609, 16.905], [-3.24, 10.184, 17.243], [-0.525, 3.047, 16.79], [-0.464, 10.021, 16.935], [0.537, 0.579, 16.845], [-0.668, 1.365, 19.113], [1.369, 5.814, 18.972], [-1.267, 4.661, 19.088], [-3.507, 2.84, 18.586], [1.028, 8.835, 18.965], [-1.644, 7.583, 18.382], [-4.183, 5.819, 19.073], [-7.187, 4.33, 19.198], [-1.493, 10.487, 19.553], [-4.82, 8.878, 19.323], [2.06, 2.5, 18.335], [3.845, 7.498, 18.265], [-2.21, 2.297, 21.212], [-0.17, 6.704, 21.386], [-2.68, 5.167, 21.638], [-5.18, 3.852, 21.109], [0.055, 9.55, 21.763], [-2.623, 8.311, 21.174], [-5.539, 6.74, 21.493], [0.795, 0.59, 22.013], [-3.934, 11.108, 20.931], [2.646, 5.238, 21.669], [0.575, 3.494, 21.06], [2.602, 8.181, 21.28]]}, "structure_relaxed_in_r2scan": {"lattice_angstrom": [[4.468, 8.936, 0.0], [-8.936, 4.468, 0.0], [0.577, 4.233, 39.773]], "species": ["Cd", "Cd", "Te", "Li", "Li", "Li", "Li", "Li", "Li", "Li", "Li", "Te", "Li", "Li", "Te", "Li", "Li", "Te", "Te", "Li", "Li", "Te", "Li", "Li", "Li", "Cd", "Li", "Li", "Li", "Te", "Te", "Te", "Te", "Li", "Li", "Li", "Cd", "Zn", "Zn", "Zn", "Zn", "Zn", "Te", "Te", "Te", "Te", "Te", "Cd", "Cd", "Cd", "Cd", "Cd", "Te", "Te", "Te", "Te", "Te", "Zn", "Zn", "Zn", "Zn", "Zn", "Te", "Te", "Te", "Te", "Te", "Cd", "Cd", "Cd", "Cd", "Cd", "Te", "Te", "Te", "Te", "Te", "Zn", "Zn", "Zn", "Zn", "Zn", "Te", "Te", "Te", "Te", "Te", "Cd", "Cd", "Cd", "Cd", "Cd", "Li", "Te", "Te", "Te", "Te", "Te", "Li", "Li", "Li", "Li", "Li", "Zn", "Li", "Li", "Li", "Li", "Li", "Te", "Te", "Te", "Zn", "Li", "Te", "Li", "Li", "Li", "Li", "Zn", "Zn", "Li", "Li", "Li", "Li", "Li", "Li", "Te", "Te", "Li", "Li", "Te", "Zn", "Li", "Li", "Li", "Li", "Li", "Li", "Li", "Li", "Li", "Li", "Li", "Li", "Li", "Li", "Li", "Li", "Li", "Li", "Li", "Li", "Li", "Li", "Li", "Li"], "cartesian_positions_angstrom": [[-2.718, 6.797, -16.863], [0.054, 7.638, -16.436], [-3.117, 12.429, -16.116], [-4.737, 4.438, -16.316], [-1.865, 4.168, -15.79], [2.924, 7.943, -15.936], [-5.269, 7.544, -15.857], [0.518, 1.868, -15.74], [-2.024, 9.474, -15.56], [1.289, 10.321, -15.304], [1.282, 4.974, -15.719], [-3.812, 3.698, -13.829], [-2.682, 6.454, -14.016], [-6.316, 4.871, -13.88], [-6.75, 7.626, -13.449], [-3.983, 11.498, -13.663], [-0.114, 7.735, -13.646], [2.526, 8.673, -13.175], [-2.29, 9.396, -12.758], [-0.573, 2.874, -12.588], [0.434, 10.36, -12.24], [-0.886, 5.586, -11.844], [-4.709, 8.631, -11.677], [1.855, 5.925, -12.288], [-3.627, 4.79, -11.381], [-1.97, 12.171, -11.534], [-4.547, 13.071, -11.177], [-6.632, 6.047, -11.107], [-1.978, 7.776, -10.536], [-5.47, 10.81, -9.869], [0.015, 1.954, -9.642], [-4.285, 2.506, -9.533], [-4.461, 6.796, -9.461], [2.109, 9.27, -9.428], [-1.658, 4.095, -9.464], [-6.976, 8.446, -9.209], [0.469, 6.706, -9.472], [-4.481, 4.601, -7.903], [-4.458, 9.102, -7.919], [0.011, 0.486, -7.535], [-0.006, 5.018, -7.651], [-0.224, 8.864, -8.2], [-6.702, 4.468, -6.376], [2.234, 4.468, -6.376], [2.234, 8.936, -6.376], [-2.234, 4.468, -6.376], [-2.234, 8.936, -6.376], [-2.234, 11.169, -4.653], [-6.702, 6.702, -4.653], [2.234, 6.702, -4.653], [-2.234, 2.234, -4.653], [-2.234, 6.702, -4.653], [0.0, 11.169, -2.929], [-4.468, 6.702, -2.929], [-4.468, 11.169, -2.929], [0.0, 2.234, -2.929], [0.0, 6.702, -2.929], [-4.468, 4.468, -1.464], [-4.468, 8.936, -1.464], [0.0, 0.0, -1.464], [0.0, 4.468, -1.464], [0.0, 8.936, -1.464], [-6.702, 4.468, 0.0], [2.234, 4.468, 0.0], [2.234, 8.936, 0.0], [-2.234, 4.468, 0.0], [-2.234, 8.936, 0.0], [-2.234, 11.169, 1.724], [-6.702, 6.702, 1.724], [2.234, 6.702, 1.724], [-2.234, 2.234, 1.724], [-2.234, 6.702, 1.724], [0.0, 11.169, 3.447], [-4.468, 6.702, 3.447], [-4.468, 11.169, 3.447], [0.0, 2.234, 3.447], [0.0, 6.702, 3.447], [-4.468, 4.468, 4.912], [-4.468, 8.936, 4.912], [0.0, 0.0, 4.912], [0.0, 4.468, 4.912], [0.0, 8.936, 4.912], [-6.702, 4.468, 6.376], [2.234, 4.468, 6.376], [2.234, 8.936, 6.376], [-2.234, 4.468, 6.376], [-2.234, 8.936, 6.376], [-2.172, 11.205, 8.114], [-6.732, 6.672, 8.091], [2.169, 6.704, 8.097], [-2.225, 2.159, 8.128], [-2.29, 6.736, 8.053], [-2.791, 4.45, 9.861], [-0.054, 6.722, 9.851], [0.026, 2.412, 9.887], [-4.474, 2.303, 9.907], [-4.488, 11.137, 9.873], [-4.508, 6.586, 9.931], [-3.026, 8.823, 10.505], [-6.176, 8.781, 10.459], [0.006, 9.059, 11.46], [-0.098, 0.135, 11.494], [-5.731, 4.248, 11.632], [-0.739, 4.608, 11.62], [2.173, 7.018, 11.497], [-2.542, 2.837, 12.524], [-3.994, 10.905, 12.697], [1.162, 2.384, 12.529], [-2.974, 5.99, 12.555], [-2.152, 8.551, 13.06], [2.231, 4.837, 13.142], [2.097, 9.101, 13.208], [-7.576, 4.303, 13.749], [0.393, 7.036, 13.89], [-4.474, 4.324, 14.134], [-1.679, 10.951, 14.403], [-0.253, 4.157, 14.314], [-4.299, 9.116, 14.635], [-6.428, 6.44, 15.2], [-0.221, 1.57, 14.722], [-4.196, 11.877, 15.57], [-2.983, 2.279, 15.24], [-1.802, 7.978, 15.661], [2.539, 5.65, 16.001], [-5.91, 3.756, 16.683], [2.418, 8.798, 16.083], [-2.996, 5.206, 16.318], [-0.239, 5.861, 16.519], [-4.376, 7.627, 16.905], [-3.206, 10.194, 17.257], [-0.528, 3.061, 16.864], [-0.422, 9.99, 16.951], [0.599, 0.582, 16.832], [-0.683, 1.356, 19.046], [1.342, 5.848, 18.981], [-1.287, 4.708, 19.073], [-3.478, 2.846, 18.565], [1.041, 8.805, 18.956], [-1.653, 7.599, 18.43], [-4.204, 5.835, 19.061], [-7.228, 4.367, 19.227], [-1.461, 10.502, 19.538], [-4.77, 8.838, 19.321], [2.071, 2.477, 18.34], [3.882, 7.475, 18.235], [-2.17, 2.232, 21.23], [-0.205, 6.68, 21.382], [-2.675, 5.172, 21.63], [-5.221, 3.86, 21.134], [0.031, 9.543, 21.771], [-2.633, 8.273, 21.159], [-5.529, 6.726, 21.522], [0.743, 0.606, 22.083], [-3.916, 11.069, 20.94], [2.654, 5.225, 21.686], [0.567, 3.439, 21.025], [2.616, 8.131, 21.206]]}}], "notes_on_the_results": {"notes": ["in cells 1 and 2 the two interfaces together are rich in the semiconductor's anions, as the search could choose among a face's endings and add atoms; a real contact with fewer to draw on could have another barrier", "in cell 1 none of the contact's atoms is clear of the semiconductor's, so the Fermi level is the reacted layer's, which needn't be a metal", "at electron barriers under 0.16 eV the Fermi level is inside r²SCAN's own conduction band, whose electrons may hold the barrier up", "in all of its cells the two crystals have mixed, so the interface isn't abrupt: the barrier there is that of the mixed layer found, and not of the contact's own crystal and face, and the interface energy includes the heat of that reaction, as far as this thin cell and short search let it go", "the search could add or remove atoms at the chemical potentials given, as if from a reservoir, and the interface energy includes what that gained; had the two crystals been their only source, with pure elements left over or the alloy's proportions shifted, the same cells would give −2.71 J/m², or less if those elements reacted in turn", "in cells 1 and 2 the thin contact has sheared, changed its structure or lost its order, as most atoms in its middle have left its crystal's sites, and the interface energy includes what that gained", "along (001) this ordered alloy is a stack of pure planes, and the search tried only three of each face's four endings, so which parent compound's layer meets the contact, and a surplus of up to a plane, may come from that limit or from only a slight preference"]}, "run_times": ["structure search with the learned potential PET-MAD, 4 runs (91 to 157 atoms): 533 to 794 s each on 16 vCPUs (AMD EPYC, Intel Xeon).", "r²SCAN relaxation of a contact's cell in our DFT code, 2 runs (91 to 157 atoms): 286 to 364 s each on 16 vCPUs (Intel Xeon).", "r²SCAN single point of a contact's cell in our DFT code (91 atoms): 62 s on 16 vCPUs (AMD EPYC).", "r²SCAN single point of the bulk semiconductor in our DFT code (4 atoms): 4 s on 16 vCPUs (AMD EPYC).", "r²SCAN single points of the bulk references in our DFT code, 2 runs (1 to 4 atoms): 4 to 5 s each on 8 vCPUs (AMD EPYC).", "r²SCAN single points of the bulk references in our DFT code, 3 runs (2 to 3 atoms): 4 to 6 s each on 16 vCPUs (AMD EPYC).", "r²SCAN single point of a contact's cell in our DFT code (157 atoms): 99 s on 32 vCPUs (AMD EPYC)."]}